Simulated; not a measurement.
{"formula": "Fe7ZnAl4", "space_group": "P-3m1", "property": "orbital make-up of the electronic states", "method": {"name": "r²SCAN, with Löwdin's projections of the states", "program": "our DFT code", "known_error": "In our tests on 61 crystals, our DFT code and VASP agreed within 0.05 eV on a centre and 1 point on a share nine times in ten, but another choice of orbitals often changes a share by 10 to 60% of itself, and typically moves a centre by 0.1 eV, or by 0.3 for an early metal's d and 0.7 for a metal's p."}, "notes": ["Our DFT code projects the states on free atoms' orbitals, made orthogonal by Löwdin's method, and our own script averages over energy, so counts and shares are approximate.", "A shell's centre is the mean energy of the middle 80% of its filled states, over all its element's atoms, and its marks are the means around their 10% and 90% points. Its count includes its share of the bonds, so a formally empty shell has one too.", "In our tests against measurement (in arXiv:1505.05245 and arXiv:2007.11150), r²SCAN put the d states of Zn and Cd 1.6 to 3.2 eV too high.", "Energies are from the Fermi level, and states are counted down to −12 eV, or −17 for Zn 3d and Al 3p. A shell may have gaps between its marks, so its centre is a mean and needn't be a level. Weight in a distant band can pull a mark far out, and the centre too.", "Densities of states are of both spins, and are converged to about 5%, except beside narrow peaks and in dips. Those at the Fermi level are averaged over about 0.1 eV, so beside a steep edge they take in its tail.", "The rest of the states lies in shells that aren't named, such as most elements' outer s, or in no orbital, as between the atoms. Most metals' empty p shells aren't projected on, so their neighbours' counts and shares take in part of that weight.", "The remaining notes are on the crystal's structure and ground state.", "r²SCAN puts the magnetic metals Cr, Fe and Co too low in energy beside many of their compounds, so one that has been made can seem unstable, most of all where that element is among its competing phases.", "r²SCAN can give a metal moments that are too large, or that the real one lacks, and can choose the wrong order."], "caution": "The crystal's structure or ground state is in some doubt; see the notes after the results.", "values": {"filled_shells": {"Fe 3d": {"electrons_per_atom": 6.8, "centre_eV": -2.62, "lower_mark_eV": -4.5, "upper_mark_eV": -0.9}, "Zn 3d": {"electrons_per_atom": 9.9, "centre_eV": -7.73, "lower_mark_eV": -8.0, "upper_mark_eV": -7.2}, "Al 3p": {"electrons_per_atom": 2.7, "centre_eV": -3.96, "lower_mark_eV": -7.6, "upper_mark_eV": -1.1}}, "states_at_the_fermi_level_per_eV_per_atom": 0.45, "mean_states_per_eV_per_atom_in_ranges_from_the_fermi_level": {"−1.5 to 0 eV": 0.75, "−0.3 to 0 eV": 0.51, "0 to 0.3 eV": 0.46, "0 to 1.5 eV": 0.59}, "shares_at_the_fermi_level_percent": {"Fe 3d": 69, "Al 3p": 17, "the rest": 14}, "states_at_the_fermi_level_per_eV_per_atom_of_its_element": {"Fe 3d": 0.53, "Zn 3d": 0.018, "Al 3p": 0.23}}, "structure": {"cell": {"a": 4.143, "c": 10.163}, "sites": [["Fe", "1a", 0, 0, 0], ["Fe", "2c", 0, 0, 0.2384], ["Fe", "2d", "1/3", "2/3", 0.1824], ["Fe", "2d", "1/3", "2/3", 0.4228], ["Zn", "1b", 0, 0, 0.5], ["Al", "2d", "1/3", "2/3", 0.6672], ["Al", "2d", "1/3", "2/3", 0.9225]], "relaxed_in": "r²SCAN", "starting_structure": "a calculated one from the Alexandria database"}, "ground_state": {"method": "r²SCAN", "program": "our DFT code", "energy_above_hull_meV_per_atom": 56, "magnetic_order": "ferromagnetic"}, "notes_on_the_results": {"notes": ["Within 1.5 eV of the Fermi level the density of states, per eV and atom and averaged over about 0.1 eV, is highest (1.22) at −1.45 eV. Within 1.5 eV of the Fermi level it is lowest (0.44) at +0.05 eV.", "The remaining notes are on the crystal's structure and ground state.", "In its magnetic order, a distortion strains the crystal by up to 2.2% and shifts atoms by up to 0.03 Å, which is averaged out in the structure that is given.", "The search for the ground state has two passes, and its times and messages cover both. That descent is used where it ends clearly lower. The competing phases had no such descent, so a magnetic one may have a lower state too, which would raise the crystal against it.", "The filling of the orbitals can lower the symmetry, and so split sites and k-points that would be equivalent. The space group, polarity and names of k-points here are those of the structure with any slight distortion averaged out. To within 0.01 Å, the relaxed atoms themselves have the space group C2/m."]}, "run_times": {"this_property": ["Our DFT code, r²SCAN single point with density of states (12 atoms, 400 k-points, 2,268-point k-mesh for the density of states, spin-polarised): 2.8 min on 16 vCPUs (Intel Xeon)."]}}